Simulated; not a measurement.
{"formula": "AgV2O6", "space_group": "P-1", "property": "lattice thermal conductivity", "of": {"temperature_K": 300}, "method": {"name": "the phonons' Boltzmann equation with three-phonon, four-phonon and isotope scattering but none by spins, and wave-like tunnelling between branches, on forces from r²SCAN", "program": "The DFT code, phono3py 4.13 and FourPhonon 1.3, with our own scripts for the force constants", "known_error": "In our test of r²SCAN near 300 K on 44 crystals that are bonded in three dimensions, it lay typically 13% above single crystals' measured values and 50% above polycrystals', and one in ten was off by a factor of 2. None of those was a metal or a magnet, or held hydrogen."}, "notes": ["The crystal is taken as perfectly ordered, and any mixing of its elements on one kind of site, as in a solid solution, would usually lower the conductivity, and greatly if their masses differ widely.", "The conductivity is a mean over directions, for the perfect lattice as it is at 0 K, whether or not that survives to this temperature.", "The force constants were fitted to the forces in 78 randomly displaced supercells, with Born charges found by perturbation theory with PBEsol+U, on the crystal as relaxed in that, with a U of 5 eV on Ag and 2.4 eV on V.", "The forces are those of the antiferromagnetic state that was calculated, at 0 K. Heat that the spins carry is left out, and so is their scattering of phonons. That scattering would lower the lattice's part, above all where the spins are disordered. In our test at 300 K, MnF₂, MnO and MnTe, and NiO and Fe₂O₃ with a U, came out at 0.7 to 1.4 times their measured conductivities, but Cr₂O₃ at 3.4 times.", "The strongest bonds set the cubic forces' share, which says little of a loosely held atom.", "The carriers' medians are weighted by the heat that each mode carries, and that of the free path needn't be the product of the other two. These medians follow whichever modes still carry the heat, so more scattering can raise them.", "The carriers' speed along a direction is only its part that way, and the figures that name no direction are of the mean.", "Branches are counted from the lowest at each wavevector.", "The phonons' mesh has 1,155 wavevectors, and a listed mode's share of the heat is that of all its equivalent wavevectors together. The modes nearest Γ also stand for the longer waves that the mesh misses, so their shares, and those of the lowest frequencies, depend on the mesh.", "Tunnelling between branches is in the conductivity, and is left out of the shares of the heat and of the medians.", "An element's sites are numbered in the order in which the structure lists them.", "The heat capacity and the diffusivity too are the vibrations' alone.", "Wavevectors q are in the reciprocal axes of the conventional cell.", "The remaining notes are on the crystal's structure and ground state.", "r²SCAN can choose the wrong magnetic order, or give one to a crystal that really has none."], "caution": "The crystal's structure or ground state is in some doubt; see the notes after the results.", "values": {"conductivity_W_per_m_K": 5.6, "conductivity_by_axis_W_per_m_K": {"a": 7.2, "b": 5.5, "c": 5.1}, "principal_conductivities_W_per_m_K": [3.5, 5.9, 7.3], "isotopically_pure_conductivity_W_per_m_K": 5.6, "conductivity_in_100_nm_grains_W_per_m_K": 4.4, "conductivity_by_axis_within_one_100_nm_grain_W_per_m_K": {"a": 6.1, "b": 4.1, "c": 4.0}, "frequency_below_which_heat_is_carried_in_100_nm_grains_cm-1": {"50%": 104, "90%": 384}, "percent_of_heat_by_the_lowest_three_branches_in_100_nm_grains": 55, "lattice_thermal_diffusivity_mm2_per_s": 2.1, "isochoric_heat_capacity_MJ_per_m3_K": 2.67, "heat_carriers": {"median_free_path_nm": 10, "median_speed_km_per_s": 2.9, "median_lifetime_ps": 4.1, "percent_of_heat_capacity_that_carries_half_the_heat": 2.7}, "heat_carriers_along_the_best_direction": {"median_speed_km_per_s": 2.3, "median_lifetime_ps": 3.0, "percent_of_heat_capacity_that_carries_half_the_heat": 2.9}, "heat_carriers_along_the_worst_direction": {"median_speed_km_per_s": 1.5, "median_lifetime_ps": 3.6, "percent_of_heat_capacity_that_carries_half_the_heat": 1.9}, "frequency_below_which_heat_is_carried_cm-1": {"50%": 83, "90%": 345}, "percent_of_heat_by_frequency_cm-1": {"0 to 50": 29, "50 to 100": 30, "100 to 150": 13, "150 to 200": 8, "200 to 250": 4, "250 to 300": 3, "300 to 350": 4, "350 to 400": 2, "400 to 450": 1, "450 to 500": 1, "over 500": 5}, "percent_of_heat_by_branch": {"1": 20, "2": 25, "3": 19, "4": 5, "5": 4, "6": 3, "7 to 27": 25}, "modes_that_carry_the_most_heat": [{"branch": 2, "at": "q = (0, 1/11, 1/7)", "equivalent_wavevectors": 2, "frequency_cm-1": 27, "speed_km_per_s": 3.7, "lifetime_ps": 75, "percent_of_heat": 2.6}, {"branch": 1, "at": "q = (0, 1/11, 1/7)", "equivalent_wavevectors": 2, "frequency_cm-1": 24, "speed_km_per_s": 3.2, "lifetime_ps": 81, "percent_of_heat": 2.1}, {"branch": 2, "at": "q = (1/15, 0, 0)", "equivalent_wavevectors": 2, "frequency_cm-1": 23, "speed_km_per_s": 3.4, "lifetime_ps": 67, "percent_of_heat": 1.7}, {"branch": 3, "at": "q = (0, 0, 1/7)", "equivalent_wavevectors": 2, "frequency_cm-1": 41, "speed_km_per_s": 6.0, "lifetime_ps": 15, "percent_of_heat": 1.4}, {"branch": 3, "at": "q = (1/15, 0, 0)", "equivalent_wavevectors": 2, "frequency_cm-1": 42, "speed_km_per_s": 5.9, "lifetime_ps": 17, "percent_of_heat": 1.3}, {"branch": 3, "at": "q = (0, 1/11, 1/7)", "equivalent_wavevectors": 2, "frequency_cm-1": 52, "speed_km_per_s": 6.2, "lifetime_ps": 13, "percent_of_heat": 1.3}, {"branch": 1, "at": "q = (1/15, 0, 0)", "equivalent_wavevectors": 2, "frequency_cm-1": 17, "speed_km_per_s": 3.4, "lifetime_ps": 48, "percent_of_heat": 1.2}, {"branch": 3, "at": "q = (1/15, 1/11, 0)", "equivalent_wavevectors": 2, "frequency_cm-1": 49, "speed_km_per_s": 6.0, "lifetime_ps": 14, "percent_of_heat": 1.2}], "heat_capacity_weighted_anharmonic_linewidth_percent_of_frequency": 2.3, "cubic_forces_at_classical_thermal_displacements_percent_of_harmonic": 16, "four_phonon_percent_of_heat_carrying_phonons_scattering": 7, "tunnelling_percent_of_conductivity": 6}, "structure": {"cell": {"a": 3.588, "b": 4.985, "c": 6.677, "alpha": 69.18, "beta": 87.1, "gamma": 69.72}, "sites": [["Ag", "1a", 0, 0, 0], ["V", "2i", 0.1712, 0.6275, 0.6398], ["O", "2i", 0.0142, 0.9533, 0.6991], ["O", "2i", 0.3109, 0.3908, 0.4337], ["O", "2i", 0.2815, 0.3469, 0.8779]], "relaxed_in": "r²SCAN", "starting_structure": "a calculated one, made by putting other elements into a structure from the Materials Project or the Crystallography Open Database and relaxing it with the learned potential PET-OMat"}, "ground_state": {"method": "r²SCAN", "program": "dft", "energy_above_hull_meV_per_atom": 17, "magnetic_order": "antiferromagnetic"}, "notes_on_the_results": {"notes": ["The direction of the lowest principal value lies 34° from the normal to a and b.", "The conductivity would be 8% higher without four-phonon scattering, and 2% lower in the relaxation-time approximation.", "Our own correction for the longest sound waves, which phono3py's mesh samples poorly, gives 10% of the conductivity.", "The grains' walls are taken to scatter every phonon. The conductivity in grains includes 0.36 W/(m K) of tunnelling, which was calculated again with the walls' scattering added to the modes' widths. The values by axis within one grain include tunnelling.", "Tunnelling isn't calculated again for the mean values without four-phonon scattering and with one isotope of each element, but is held at 0.36 W/(m K).", "By the fitted force constants, the lowest optical mode at Γ is 114 cm⁻¹, with 62% of its kinetic energy on Ag, 26% on V and 12% on O; and the lowest mode of the waves that double the cell, at q = (0, 0, 1/2), is 47 cm⁻¹, moving the atoms mostly along a, with 57% of its kinetic energy on V and 43% on O (16% on O2 and 14% on O3). A mode can be low because its atoms are heavy, so these shares needn't show which atom is held most loosely.", "A separate calculation of its harmonic spectrum, by frozen waves, found no imaginary mode at its own wavevectors.", "The remaining notes are on the crystal's structure and ground state.", "The crystal's relaxation moved far from the starting structure.", "Without a U, the gap in r²SCAN of a compound with moments on an open d shell can be several times too narrow."]}, "run_times": {"this_property": ["Drawing of randomly displaced supercells: 2 s on 4 vCPUs (Intel Xeon).", "r²SCAN single point, 82 runs (spin-polarised): from 46 s (54 atoms, 30 k-points) to 3.6 min (90 atoms, 48 k-points) on 16 vCPUs (AMD EPYC), summing to 2.2 h.", "PBEsol+U single point, 3 runs (18 atoms, spin-polarised): from 7 s to 10 s (both of those: 36 k-points, light settings) on 4 vCPUs, summing to 27 s.", "PBEsol+U single point (18 atoms, 60 k-points, spin-polarised): 14 s on 16 vCPUs (Intel Xeon).", "PBEsol+U single point, 2 runs (18 atoms, spin-polarised): 3 s (210 k-points) and 4 s (256 k-points) on one H100 GPU.", "PBEsol+U search for the lowest filling of the orbitals, 2 runs (18 atoms, 12 k-points, spin-polarised, light settings): 4 to 5 s each on 4 vCPUs.", "PBEsol+U relaxation (18 atoms, 96 k-points, spin-polarised, 7 steps): 22 s on 16 vCPUs (AMD EPYC).", "PBEsol+U single point with band energies (18 atoms, 210 k-points, bands at 324 k-points, spin-polarised): 4 s on one H100 GPU.", "PBEsol+U single point with band energies, 2 runs (18 atoms, 210 k-points, spin-polarised): 16 s (bands at 76 k-points) and 17 s (bands at 15 k-points) on 16 vCPUs (Intel Xeon).", "PBEsol+U DFPT permittivity and Born charges with their ground state (18 atoms, 210 k-points, further k-points of its own for the field's response, spin-polarised): 11 s on one H100 GPU.", "phono3py and FourPhonon, phonon Boltzmann transport with three-phonon scattering and randomly sampled four-phonon processes, after a fit of force constants to given forces (9 atoms, 1,155 three-phonon q-points): 8.4 min on 16 vCPUs (AMD EPYC).", "Together these used 37 vCPU-hours and 22 s of an H100."]}}